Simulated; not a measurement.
{"formula": "Sn3SbTe2", "space_group": "Immm", "property": "relaxed structure and formation energy", "method": {"name": "r²SCAN+rVV10", "program": "dft"}, "notes": ["A learned potential took the relaxation's first steps, and DFT finished it. No distortion of lower symmetry was looked for, except any that an order of spins or orbitals brings, so the crystal may be unstable against one.", "The values with spin–orbit coupling rest on a further run, with no atom moved. All the others leave it out.", "The hull is built from a list of measured and predicted phases of these elements, in the same method. Most of those were relaxed by a learned potential and then loosely by DFT, which in a few left the potential's cell as it was.", "The states at the Fermi level are averaged over about 0.1 eV.", "A label such as Sn1 counts that element's sites, in the structure's order.", "The formation energy is relative to grey Sn, rhombohedral Sb and trigonal Te."], "structure": {"cell": {"a": 4.409, "b": 6.19, "c": 13.308}, "sites": [["Sn", "2a", 0, 0, 0], ["Sn", "4i", 0, 0, 0.3424], ["Sb", "2d", 0.5, 0, 0.5], ["Te", "4j", 0.5, 0, 0.1672]], "relaxed_in": "r²SCAN+rVV10", "before_relaxation": {"source": "a calculated one from the Alexandria database", "space_group": "Immm", "cell": {"a": 4.474, "b": 6.229, "c": 13.547}, "sites": [["Sn", "2a", 0, 0, 0], ["Sn", "4i", 0, 0, 0.3423], ["Sb", "2d", 0.5, 0, 0.5], ["Te", "4j", 0.5, 0, 0.1667]]}}, "values": {"formation_energy_eV_per_atom": -0.171, "energy_above_hull_meV_per_atom": 23, "cohesive_energy_eV_per_atom": 3.2, "band_gap_eV": 0.0, "states_at_fermi_level_per_eV_per_atom": 0.42, "unenhanced_sommerfeld_coefficient_mJ_per_K2_per_mol_of_atoms": 0.98, "density_g_per_cm3": 6.7, "volume_Å3_per_atom": 30.27, "magnetic_order": "none", "formation_energy_with_spin_orbit_eV_per_atom": -0.163, "band_gap_with_spin_orbit_eV": 0.0, "states_at_fermi_level_with_spin_orbit_per_eV_per_atom": 0.42, "dimensions_of_bonding": 3, "is_polar": false, "nearest_neighbours_Å": {"Sn–Sb": 3.04, "Sn–Te": 3.1}, "neighbours": {"Sn1": "2 Sb at 3.09 Å and 4 Te at 3.13 Å", "Sn2": "2 Sb at 3.04 Å and 4 Te (2 at 3.10 and 2 at 3.21 Å) [SnTe₄, with angles of 87, 88 and 175°]", "Sb": "6 Sn (4 at 3.04 and 2 at 3.09 Å) [octahedron]", "Te": "6 Sn (2 at 3.10, 2 at 3.13 and 2 at 3.21 Å) [TeSn₆ octahedron]"}, "lowest_mixture_of_other_formulas": [{"formula": "SnTe", "space_group": "Fm-3m", "share_of_atoms": 0.667, "formation_energy_eV_per_atom": -0.283, "structure_is_from": "the Materials Project"}, {"formula": "SnSb", "space_group": "C2/m", "share_of_atoms": 0.333, "formation_energy_eV_per_atom": -0.014, "structure_is_by_analogy": true}], "energy_above_that_mixture_meV_per_atom": 23}, "notes_on_the_results": {"notes": ["Through its 4 Te, Sn1 shares edges with 4 Sn, and corners with 12 Sn (Sn–Te–Sn 88 to 179°). Through its 4 Te, Sn2 shares edges with 5 Sn, and corners with 10 Sn (Sn–Te–Sn 87 to 179°). That count leaves out Sb.", "Another structure of this formula, one from Alexandria in space group Pnma, lies 1 meV per atom below the crystal, which counts as a tie, and has nearly the same volume.", "No lower state came from starting with parallel or opposed spins."], "on_the_method": {"known_error": "On compounds with a large volume per atom in our tests, it missed measured formation enthalpies by 0.06 eV per atom and volumes by 1.7% on average. Its competing phases and elements may have used any of our builds. Put on one zero, their energies agreed within 0.13 meV per atom in nine of ten, but about one magnetic run in fifty ended in another state."}}, "run_times": {"relaxation_and_ground_state": ["The learned potential PET-MAD, first guess at the structure, which DFT may not use (6 atoms): 22 s on 4 vCPUs (AMD EPYC).", "r²SCAN+rVV10 single point, 8 runs (6 atoms): from 7 s (240 k-points, light settings) to 14 s (480 k-points) on 4 vCPUs (AMD EPYC), summing to 73 s.", "r²SCAN+rVV10 single point, 4 runs (12 atoms, spin-polarised, light settings): from 8 s (100 k-points) to 10 s (120 k-points) on 16 vCPUs (AMD EPYC), summing to 34 s.", "r²SCAN+rVV10 relaxation, 2 runs (6 atoms): 9 s (192 k-points, 6 steps) and 11 s (480 k-points, 4 steps) on 16 vCPUs (AMD EPYC).", "r²SCAN+rVV10 single point with band energies (6 atoms, 243 k-points, bands at 220 k-points): 8 s on 16 vCPUs (AMD EPYC).", "r²SCAN+rVV10 single point with density of states (6 atoms, 135 k-points, 1,080-point k-mesh for the density of states): 9 s on 16 vCPUs (AMD EPYC).", "r²SCAN+rVV10+SOC single point with density of states (6 atoms, 135 k-points, 1,080-point k-mesh for the density of states): 15 s on 16 vCPUs (AMD EPYC).", "Together these used 29 vCPU-minutes."]}}